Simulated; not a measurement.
{"formula": "In2Sn2Se5", "space_group": "C2/m", "property": "refractive index and optical absorption", "method": {"name": "r²SCAN with spin–orbit coupling, by independent particles, with the shift that would give HSE06's gap without the coupling, and without excitons, local fields or phonons", "program": "dft"}, "notes": ["Optical spectrum by independent particles, in the DFT code with r²SCAN and spin–orbit coupling, on the structure that r²SCAN+rVV10 relaxed, without excitons, local fields or phonons. Each transition is smeared by 0.1 eV, which limits how well an onset is placed."], "caution": "Some of these results are doubtful; see the notes after them.", "structure": {"cell": {"a": 18.473, "b": 4.16, "c": 6.776, "beta": 95.72}, "sites": [["In", "4i", 0.1352, 0, 0.8909], ["Sn", "4i", 0.4403, 0, 0.6651], ["Se", "2a", 0, 0, 0], ["Se", "4i", 0.1454, 0, 0.5214], ["Se", "4i", 0.3218, 0, 0.8949]], "relaxed_in": "r²SCAN+rVV10", "starting_structure": "a calculated one from the Alexandria database"}, "values": {"refractive_index_at_589_nm": null, "onset_of_direct_absorption_at_1_per_μm_eV": null}, "ground_state": {"method": "r²SCAN+rVV10", "program": "dft", "energy_above_hull_meV_per_atom": 63, "magnetic_order": "none"}, "notes_on_the_results": {"notes": ["Since the unshifted direct gap with the coupling is so narrow, none of the figures in these notes is given as a value.", "Every transition is moved up by 0.23 eV, which without the coupling would make the least direct gap 0.33 eV, as in HSE06. The coupling narrows r²SCAN's least direct gap by 0.02 eV, to 0.08 eV, which the shift makes 0.30 eV. It narrows r²SCAN's band gap by 0.02 eV, and the same change turns the 0.33 eV in HSE06 into 0.30 eV.", "Averaged over polarisations, absorption reaches 1 per μm (10⁴ cm⁻¹) at 0.30 eV, which is at the band gap of 0.30 eV, and 10 per μm at 1.88 eV. At 589 nm (2.10 eV) it is 14 per μm.", "Some polarisation reaches 1 per μm at 0.30 eV, and at 0.66 eV all of them do, a spread of 0.35 eV. The first polarisation lies at 15° from a and the last along b, 90° apart. In between, the strongest absorption falls back to 2.0 per μm, at 0.52 eV.", "Up to 7 eV, the mean ε₂ has a peak of 18 at 3.7 eV.", "With the ions held, the mean permittivity is 17.43 in the static limit, for a long-wave index of 4.17 and a birefringence of 2.130. At 589 nm the mean refractive index is 3.58 (3.45 along a, 3.70 perpendicular to the ab plane and 3.63 along b), with a birefringence of 0.246. That photon's energy lies above the direct gap, so the index there is the real part of a complex one, and can change fast with the wavelength. The mean index rises by 0.0392 from 656 to 486 nm, for an Abbe number of 66.1, which doesn't count, since the crystal absorbs at or near those wavelengths.", "Sunlight (AM1.5G) offers 68.9 mA/cm² above the band gap of 0.30 eV, of which a film 500 nm thick on a mirror, with no reflection at its front, absorbs 65.5. With only the radiative loss of a perfect absorber with that gap, the film's efficiency would be 4.9%.", "Without the coupling, by the same functional and shift, absorption would reach 1 per μm at 0.33 eV, which is at its band gap of 0.33 eV; the spread between polarisations would be 0.71 eV; at 589 nm the absorption would be 15 per μm and the index 3.60; the film's efficiency would be 5.8%.", "Local fields would lower the index and the absorption most for light polarised perpendicular to its layers. The shift exceeds the unshifted direct gap with the coupling, so the strength of the absorption near the edge is uncertain. With the coupling the unshifted direct gap is under 0.15 eV. In this sum one k-point at so narrow a gap stands for its whole cell of the mesh, or is missed, so the absorption near the edge and the permittivity can be out several times over.", "The remaining notes are on the crystal's structure and ground state.", "In r²SCAN+rVV10, a gap as narrow as this crystal's is often half the real one, or less."], "on_the_method": {"known_error": "Our tests don't cover a spectrum that fails its checks."}}, "run_times": {"this_property": ["r²SCAN single point, 2 runs (9 atoms): 9 s (36 k-points) and 20 s (144 k-points) on 4 vCPUs (AMD EPYC).", "r²SCAN single point with band energies (9 atoms, 135 k-points, bands at 138 k-points): 16 s on 16 vCPUs (AMD EPYC).", "r²SCAN single point with band energies (9 atoms, 135 k-points, bands at 5 k-points): 17 s on 4 vCPUs (AMD EPYC).", "HSE06 single point (9 atoms, 64 k-points): 20 s on 16 vCPUs (AMD EPYC).", "HSE06 single point with band energies, 2 runs (9 atoms, 64 k-points, bands at 5 k-points): 38 to 44 s each on 16 vCPUs (AMD EPYC).", "r²SCAN+SOC single point with band energies (9 atoms, 60 k-points, with a search for the band edges over many further k-points): 19 s on 16 vCPUs (AMD EPYC).", "r²SCAN+SOC ground state and band symmetries (9 atoms, 256 k-points): 96 s on 16 vCPUs (AMD EPYC).", "r²SCAN+SOC single point with independent-particle optics (9 atoms, 162 k-points, 1,296-point k-mesh for the optics, 94 empty bands): 47 min on 16 vCPUs (AMD EPYC).", "r²SCAN single point with independent-particle optics (9 atoms, 162 k-points, 1,296-point k-mesh for the optics, 47 empty bands): 78 s on 16 vCPUs (AMD EPYC).", "r²SCAN single point with independent-particle optics (9 atoms, 144 k-points, 47 empty bands): 44 min on 4 vCPUs (AMD EPYC).", "Together these used 17 vCPU-hours."]}}